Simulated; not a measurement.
{"material": "amorphous WO₃", "defect": "Cl in place of O", "method": "These results are calculated by density functional theory, in the hybrid HSE06 unless a key names another functional. The film is modelled by 6 periodic cells, with no surface, which were chosen from 7 for a low energy and a wide gap. First the learned potential PET-MAD-S 1.6 quenched them from the melt at about 70 K/ps, with springs to keep hot anions from pairing. r²SCAN then aged each by keeping whichever of over 100 local disturbances lowered it, and r²SCAN+rVV10 relaxed it to zero stress. Plain r²SCAN then relaxed its atoms once more. Each site is a random O atom of a cell. The film only relaxes about the defect, and isn't melted or annealed with it, so an impurity that was there during growth may be bonded otherwise. Our plane-wave PAW DFT code relaxed each charge at fixed volume and spin, first in r²SCAN (500 eV) from distorted starts and from the neighbouring charges' structures, and then in HSE06 (450 eV) from the best of those, at Γ. Spin–orbit coupling and zero-point motion are left out. Charged cells have Kumagai and Oba's correction, and vertical levels that of Gake et al., both in our own code, with the film's dielectric constants from perturbation theory in r²SCAN, at Γ in one to three of its cells.", "known_error": "In our tests, mostly on vacancies, H and main-group guests in oxides and nitrides, a site's thermodynamic level in HSE06 moved by 0.05 eV in VASP at the same structures (root mean square), by 0.2 in a cell four times as large, and by 0.2 with 60% more starts, which moved a mean of six sites by 0.1. Most hardly moved, and a few by 1 eV or more. Those starts moved HSE06's vertical levels by 0.4 eV, and formation energies in both HSE06 and r²SCAN by 0.2, apart from two sites in Si₃N₄. Where we compared them, HSE06's gaps of such cells lay from about 1.5 eV under measured ones (SiO₂ and AlN) to about 1 over (Nb₂O₅), so whether a level near an edge is in a real film's gap isn't settled.", "check_against_measurements": "In HSE06, eleven vertical levels in amorphous oxides were 0.9 eV from measured absorption, photoemission and detrapping energies (root mean square), which misses our bar of 0.6, though an absorption also has the attraction that these leave out. The error in a change was 1.2 eV, against 2.1 for predicting none. HSE06's thermodynamic levels in two silicate glasses failed against redox potentials in melts: under 80% of pairs were in order, and changes were worse than predicting none. A melt compensates each charge and these cells don't, and the errors follow the defect's charge, by about 1 eV for each unit.", "definitions": "A level is the Fermi level at which two relaxed charges are equal in energy, whatever barrier lies between them. A vertical level keeps the atoms of its first charge, and has no attraction between electron and hole. Each method's edges are its own highest filled and lowest empty levels of the same cell with nothing added. They can be tail states, and they and the film's own traps can lie on the miscoordinated atoms that a fast quench leaves. U is the level at which a charge gains an electron less that at which it loses one. It is given only at sites where every carrier is on or beside the defect, so its mean needn't be the difference of the mean levels. A carrier counts as spread if under about half of it lies in a sphere of 15 atoms' volume. So small a cell can't hold a shallow, hydrogen-like state. A state with no unpaired electron is spin-restricted. Each method has its own state of each charge, which is the lowest that it found, except that one with a spread carrier has to be 0.7 eV lower to count, and one with a carrier trapped elsewhere 0.5 eV. Charges that weren't tried can be lower, as the film itself can trap further carriers. A bond is any contact within 0.45 Å of the covalent radii's sum that no third atom bridges at over 80°. Formation energies have the Fermi level at the method's own valence edge, and exchange atoms with Cl₂ molecules and O₂ molecules. They leave out what the glass itself gained, where undoing the defect shows a gain. An atom's spin or share is that in its Voronoi cell.", "charges_tried": ["+1", "0", "−1"], "site": "3 of 6", "place_angstrom": [12.76, 9.62, 3.88], "bonds_of_the_O_that_was_there_in_r2scan": "W at 1.88, W at 1.89 Å", "the_host_cells_atoms_by_number_of_bonds_in_r2scan": {"O": {"1": 17, "2": 60, "3": 4}, "W": {"5": 13, "6": 14}}, "structure_before_relaxing_made_from_the_r2scan_host": {"lattice_angstrom": [[13.076, 2.743, 0.456], [2.852, 10.944, 2.184], [0.395, 2.059, 14.539]], "positions_angstrom": {"O1": [8.55, 12.13, 15.22], "O2": [10.51, 5.98, 4.17], "O3": [5.85, 3.83, 6.12], "O4": [2.91, 10.72, 3.11], "O5": [4.72, 9.64, 12.73], "O6": [7.08, 9.39, 11.33], "O7": [12.87, 6.83, 3.3], "O8": [10.05, 4.89, 6.62], "O9": [13.39, 7.77, 11.85], "O10": [3.62, 7.99, 7.64], "O11": [4.78, 4.95, 12.53], "O12": [14.14, 7.93, 5.31], "O13": [7.73, 2.81, 4.44], "O14": [4.32, 8.75, 2.22], "O15": [5.36, 11.27, 7.78], "O16": [4.28, 4.92, 7.91], "O17": [10.1, 7.51, 7.58], "O18": [7.68, 4.61, 8.01], "O19": [5.98, 8.4, 14.82], "O20": [10.49, 11.22, 4.57], "O21": [10.87, 10.92, 14.27], "O22": [13.02, 7.49, 15.55], "O23": [7.53, 10.27, 8.55], "O24": [6.2, 11.68, 1.29], "O25": [10.71, 8.49, 5.16], "O26": [15.04, 8.64, 7.47], "O27": [14.76, 5.8, 6.96], "O28": [2.77, 11.97, 0.78], "O29": [8.43, 6.86, 5.55], "O30": [8.42, 12.11, 6.99], "O31": [10.35, 10.4, 7.93], "O32": [9.4, 5.57, 13.91], "O33": [11.16, 7.65, 13.64], "O34": [6.84, 6.98, 10.2], "O35": [11.23, 9.99, 1.83], "O36": [4.05, 6.64, 10.38], "O37": [4.61, 10.13, 0.04], "O38": [5.66, 3.57, 2.86], "O39": [11.34, 9.56, 16.38], "O40": [10.44, 7.19, 16.1], "O41": [0.83, 9.67, 4.92], "O42": [7.0, 10.67, 13.68], "O43": [9.21, 9.17, 3.04], "O44": [5.45, 9.0, 9.21], "O45": [8.83, 9.38, 15.59], "O46": [13.3, 12.42, 14.07], "O47": [3.81, 6.3, 5.14], "O48": [15.44, 7.12, 3.03], "O49": [1.76, 12.27, 4.91], "O50": [2.87, 2.23, 1.25], "O51": [5.73, 6.54, 6.66], "O52": [5.84, 4.56, 9.98], "O53": [6.24, 2.3, 8.39], "O54": [7.56, 7.81, 7.87], "O55": [4.88, 6.03, 2.67], "O56": [3.48, 8.89, 4.68], "O57": [11.6, 9.11, 10.33], "O58": [13.94, 6.94, 9.09], "O59": [14.42, 9.64, 10.0], "O60": [1.92, 9.33, 0.82], "O61": [5.92, 7.24, 12.45], "O62": [7.08, 13.35, 13.02], "O63": [12.45, 8.51, 8.16], "O64": [5.74, 9.25, 6.57], "O65": [8.31, 8.07, 13.43], "O66": [9.14, 8.62, 9.79], "O67": [13.09, 9.58, 13.94], "O68": [2.41, 6.97, 3.1], "O69": [7.97, 9.53, 5.87], "O70": [7.37, 4.7, 1.19], "O71": [2.16, 5.14, 13.46], "O72": [14.06, 10.79, 16.21], "O73": [3.77, 3.1, 4.56], "O74": [3.19, 10.45, 9.34], "O75": [5.96, 7.81, 4.36], "O76": [6.43, 11.79, 5.38], "O77": [2.98, 10.42, 6.64], "O78": [14.33, 4.87, 4.31], "O79": [12.19, 6.49, 6.43], "O80": [4.96, 5.92, 14.9], "W81": [13.32, 8.36, 10.1], "W82": [6.05, 2.9, 4.58], "W83": [6.25, 8.97, 13.02], "W84": [6.11, 3.97, 8.11], "W85": [6.86, 12.35, 14.35], "W86": [5.43, 5.96, 11.06], "W87": [10.3, 6.44, 6.01], "W88": [4.3, 7.65, 3.67], "W89": [3.29, 2.5, -0.5], "W90": [7.25, 8.71, 9.65], "W91": [13.79, 7.16, 7.08], "W92": [2.29, 10.52, 4.94], "W93": [5.59, 4.89, 1.45], "W94": [12.93, 7.74, 13.76], "W95": [9.77, 10.81, 15.77], "W96": [3.7, 6.34, 6.94], "W97": [1.13, 5.73, 3.07], "W98": [10.63, 8.91, 8.68], "W99": [15.82, 5.36, 3.66], "W100": [10.87, 9.71, 3.89], "W101": [6.96, 7.74, 6.19], "W102": [11.5, 5.9, 2.62], "W103": [9.32, 7.13, 14.56], "W104": [7.03, 10.77, 6.8], "W105": [12.69, 11.17, 15.01], "W106": [3.22, 10.26, 1.34], "W107": [4.17, 9.89, 8.09], "Cl108": [12.76, 9.62, 3.88]}}, "gap_in_hse06_ev": 3.6, "gap_in_r2scan_ev": 2.44, "levels": [{"charges": "+1/0", "above_valence_edge_in_hse06_ev": 3.17, "below_conduction_edge_in_hse06_ev": 0.43, "above_valence_edge_in_r2scan_ev": 2.21, "notes_on_hse06": ["Here the spin changes on the atoms beside the Cl, and hardly on the Cl itself."]}, {"charges": "0/−1", "above_valence_edge_in_hse06_ev": 3.14, "below_conduction_edge_in_hse06_ev": 0.45, "above_valence_edge_in_r2scan_ev": 2.42, "notes_on_hse06": ["Here a carrier lies mainly on the film's atoms beyond the defect's first neighbours at charge −1, in a trap that the film has anyway or that the defect made."]}, {"charges": "+1/−1", "above_valence_edge_in_hse06_ev": 3.16, "below_conduction_edge_in_hse06_ev": 0.44, "above_valence_edge_in_r2scan_ev": 2.31, "notes_on_hse06": ["Here a carrier lies mainly on the film's atoms beyond the defect's first neighbours at charge −1, in a trap that the film has anyway or that the defect made."]}], "vertical_levels": [{"from_charge": "0", "to_charge": "+1", "above_valence_edge_in_hse06_ev": 2.16, "below_conduction_edge_in_hse06_ev": 1.44}], "states_in_hse06": [{"charge": "+1", "unpaired_electrons": 0, "lowest_of_the_charges_tried_at_fermi_levels": "below 3.16 eV", "formation_energy_in_hse06_ev": -1.08, "formation_energy_in_r2scan_ev": -0.25, "correction_included_in_hse06_ev": 0.17, "bonds_of_the_added_Cl": "W at 2.37, W at 2.66 Å", "unpaired_electrons_tried_in_either_method": [0], "starts": {"HSE06": 2, "r²SCAN": 8}, "largest_force_ev_per_angstrom": 0.025, "relaxed_positions_of_atoms_that_moved_over_0.15_angstrom": {"O1": [8.51, 12.03, 15.05], "O5": [4.59, 9.61, 12.51], "O8": [10.02, 5.18, 6.73], "O14": [4.19, 8.78, 2.15], "O17": [10.09, 7.86, 7.47], "O18": [7.73, 4.39, 8.09], "O19": [5.97, 8.32, 14.68], "O20": [9.91, 11.28, 4.33], "O25": [10.67, 8.65, 4.98], "O29": [8.42, 7.0, 5.49], "O31": [10.38, 10.62, 8.21], "O34": [6.86, 6.82, 10.24], "O35": [11.06, 9.93, 1.77], "O36": [4.01, 6.48, 10.39], "O38": [5.82, 3.73, 2.92], "O41": [0.84, 9.82, 5.16], "O42": [6.8, 10.63, 13.68], "O43": [9.05, 9.05, 2.88], "O45": [8.98, 9.28, 15.31], "O53": [6.12, 2.21, 8.37], "O62": [6.94, 13.29, 12.98], "O63": [12.43, 8.63, 8.26], "O65": [8.31, 7.91, 13.23], "O72": [13.96, 10.9, 16.32], "O79": [12.16, 6.72, 6.42], "W83": [6.12, 8.99, 12.79], "W87": [10.27, 6.66, 6.02], "W88": [4.02, 7.58, 3.53], "W90": [7.28, 8.42, 9.48], "W95": [9.76, 10.8, 15.59], "W97": [1.04, 5.41, 3.06], "W98": [10.62, 9.06, 8.79], "W99": [15.87, 5.21, 3.69], "W100": [10.56, 9.85, 3.72], "W101": [6.83, 7.85, 5.86], "W102": [11.3, 5.81, 2.56], "W104": [7.13, 10.76, 6.94], "Cl108": [12.84, 10.42, 4.04]}}, {"charge": "0", "unpaired_electrons": 1, "carriers": "on or beside the defect", "formation_energy_in_hse06_ev": 2.09, "formation_energy_in_r2scan_ev": 1.95, "bonds_of_the_added_Cl": "W at 2.37, W at 2.60 Å", "atoms_with_most_spin": [{"atom": "W97", "spin": 0.57, "from_the_added_atom_angstrom": 2.6, "bonds": "O at 1.79, O at 1.85, O at 1.94, O at 1.95, O at 1.98, Cl at 2.60 Å"}], "other_minima": [{"uncorrected_energy_over_this_in_hse06_ev": -0.11, "unpaired_electrons": 1, "carriers": "some trapped elsewhere in the film"}], "unpaired_electrons_tried_in_either_method": [1], "starts": {"HSE06": 3, "r²SCAN": 9}, "largest_force_ev_per_angstrom": 0.029, "relaxed_positions_of_atoms_that_moved_over_0.15_angstrom": {"O1": [8.49, 12.03, 15.12], "O5": [4.69, 9.51, 12.55], "O8": [9.99, 5.19, 6.79], "O11": [4.86, 4.83, 12.61], "O17": [10.09, 7.89, 7.44], "O18": [7.72, 4.36, 8.11], "O19": [6.02, 8.29, 14.71], "O20": [9.95, 11.29, 4.4], "O25": [10.72, 8.63, 4.98], "O29": [8.42, 7.01, 5.49], "O31": [10.39, 10.63, 8.23], "O34": [6.84, 6.82, 10.2], "O35": [11.05, 9.98, 1.8], "O36": [4.02, 6.51, 10.51], "O38": [5.78, 3.69, 2.95], "O41": [0.84, 9.81, 5.16], "O42": [6.86, 10.61, 13.68], "O43": [9.03, 9.09, 2.95], "O45": [8.86, 9.29, 15.46], "O53": [6.07, 2.21, 8.39], "O55": [5.01, 6.11, 2.61], "O65": [8.38, 7.96, 13.35], "O68": [2.49, 6.89, 2.99], "O72": [13.92, 10.88, 16.3], "O79": [12.15, 6.68, 6.45], "W83": [6.24, 8.93, 12.83], "W87": [10.26, 6.65, 6.02], "W88": [4.06, 7.6, 3.52], "W90": [7.27, 8.44, 9.46], "W97": [1.07, 5.51, 3.06], "W98": [10.63, 9.07, 8.78], "W100": [10.58, 9.86, 3.75], "W101": [6.83, 7.85, 5.87], "Cl108": [12.86, 10.45, 4.03]}}, {"charge": "−1", "unpaired_electrons": 2, "carriers": "some trapped elsewhere in the film", "lowest_of_the_charges_tried_at_fermi_levels": "above 3.16 eV", "formation_energy_in_hse06_ev": 5.23, "formation_energy_in_r2scan_ev": 4.37, "correction_included_in_hse06_ev": -0.1, "bonds_of_the_added_Cl": "W at 2.38, W at 2.59 Å", "atoms_with_most_spin": [{"atom": "W97", "spin": 0.58, "from_the_added_atom_angstrom": 2.6, "bonds": "O at 1.80, O at 1.86, O at 1.93, O at 1.95, O at 1.98, Cl at 2.59 Å"}, {"atom": "W87", "spin": 0.5, "from_the_added_atom_angstrom": 5.0, "bonds": "O at 1.67, O at 1.94, O at 1.96, O at 1.98, O at 1.99, O at 2.31 Å"}, {"atom": "W102", "spin": 0.19, "from_the_added_atom_angstrom": 5.0, "bonds": "O at 1.79, O at 1.84, O at 1.91, O at 1.92, O at 1.95, O at 2.08 Å"}], "other_minima": [{"uncorrected_energy_over_this_in_hse06_ev": 0.06, "unpaired_electrons": 2, "carriers": "some away from the defect"}, {"uncorrected_energy_over_this_in_hse06_ev": 0.26, "unpaired_electrons": 0}], "unpaired_electrons_tried_in_either_method": [0, 2], "starts": {"HSE06": 6, "r²SCAN": 15}, "largest_force_ev_per_angstrom": 0.034, "relaxed_positions_of_atoms_that_moved_over_0.15_angstrom": {"O5": [4.69, 9.52, 12.58], "O8": [9.99, 5.09, 6.7], "O11": [4.86, 4.83, 12.61], "O17": [10.11, 7.88, 7.47], "O18": [7.7, 4.39, 8.11], "O20": [9.95, 11.27, 4.42], "O25": [10.72, 8.61, 4.98], "O29": [8.37, 6.99, 5.5], "O31": [10.4, 10.62, 8.18], "O35": [11.05, 9.98, 1.82], "O36": [4.02, 6.53, 10.51], "O38": [5.76, 3.66, 2.94], "O41": [0.83, 9.81, 5.19], "O42": [6.86, 10.61, 13.7], "O43": [9.03, 9.08, 2.97], "O53": [6.06, 2.22, 8.39], "O63": [12.48, 8.71, 8.25], "O68": [2.49, 6.87, 2.99], "O72": [13.92, 10.89, 16.29], "O79": [12.16, 6.65, 6.53], "W83": [6.24, 8.94, 12.84], "W87": [10.25, 6.59, 6.02], "W88": [4.06, 7.59, 3.53], "W90": [7.31, 8.45, 9.47], "W97": [1.07, 5.5, 3.06], "W98": [10.65, 9.06, 8.74], "W100": [10.58, 9.85, 3.76], "W101": [6.82, 7.83, 5.88], "Cl108": [12.86, 10.44, 4.05]}}]}